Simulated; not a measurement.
{"formula": "TaVPd", "space_group": "P4/nmm", "property": "Bader charges", "method": {"name": "r²SCAN, with Bader's analysis of the density", "program": "our DFT code", "known_error": "In our tests on over 100 crystals, our DFT code's and VASP's mean charges of an element differed by 0.01 e in the median, and by about 0.3 e at most, in perchlorates, where our DFT code's match a calculation with all the electrons."}, "notes": ["A Bader charge is not an oxidation state: in a salt it's usually smaller, and in an alloy it also counts how the atoms share the space.", "Our own script averages the atoms' charges, and gives any maximum of the density on a bond between two like atoms of a non-metal or metalloid to those atoms.", "Electrons between the atoms, as in an electride, count as an atom's unless the density has a maximum there.", "The values leave out spin–orbit coupling."], "values": {"mean_charges_e": {"Ta": 0.49, "V": 0.29, "Pd": -0.79}, "mean_basin_volumes_Å3": {"Ta": 16.4, "V": 12.6, "Pd": 17.3}}, "structure": {"origin_choice": 2, "cell": {"a": 3.152, "c": 9.312}, "sites": [["Ta", "2c", 0.25, 0.25, 0.2463], ["V", "2c", 0.25, 0.25, 0.9256], ["Pd", "2c", 0.25, 0.25, 0.5936]], "relaxed_in": "r²SCAN", "starting_structure": "a calculated one from the Alexandria database"}, "ground_state": {"method": "r²SCAN", "program": "our DFT code", "energy_above_hull_meV_per_atom": 49, "magnetic_order": "none"}, "run_times": {"this_property": ["Our DFT code, r²SCAN single point with Bader charges (6 atoms, 968 k-points): 18 s on 4 vCPUs (AMD EPYC)."]}}